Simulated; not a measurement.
{"formula": "K3NaTl2Cl6", "space_group": "C2/m", "property": "relaxed structure and formation energy", "method": {"name": "r²SCAN+rVV10", "program": "our DFT code"}, "notes": ["A learned potential took the relaxation's first steps, and DFT finished it. No distortion of lower symmetry was looked for, except any that an order of spins or orbitals brings, so the crystal may be unstable against one.", "The values with spin–orbit coupling rest on a further run, with no atom moved. All the others leave it out. In our tests on six compounds, our DFT code and VASP differed by 0.01 eV per atom on average in the coupling's effect on the formation energy.", "The hull is built from a list of measured and predicted phases of these elements, in the same method. Most of those were relaxed by a learned potential and then loosely by DFT, which in a few left the potential's cell as it was.", "Without spin–orbit coupling, which lowers free atoms of Tl, Pb, Bi and Po, the cohesive energy is too high.", "A label such as K1 counts that element's sites, in the structure's order.", "The formation energy is relative to bcc K, bcc Na, hcp Tl and Cl₂ molecules.", "Our list of phases has no other structure of this formula, so none was compared.", "Without spin–orbit coupling, the gap in r²SCAN+rVV10 of a halide of Tl or Pb is typically about 10% too narrow.", "With spin–orbit coupling a gap in r²SCAN+rVV10 is usually too narrow, so it needn't be nearer the real one than the gap without."], "structure": {"cell": {"a": 7.636, "b": 13.194, "c": 7.496, "beta": 109.92}, "sites": [["K", "2a", 0, 0, 0], ["K", "4g", 0, 0.3271, 0], ["Na", "2d", 0, 0.5, 0.5], ["Tl", "4h", 0, 0.1645, 0.5], ["Cl", "4i", 0.2742, 0, 0.7468], ["Cl", "8j", 0.2367, 0.3448, 0.7457]], "relaxed_in": "r²SCAN+rVV10", "before_relaxation": {"source": "a calculated one from the Alexandria database", "space_group": "C2/m", "cell": {"a": 7.778, "b": 13.467, "c": 7.702, "beta": 109.8}, "sites": [["K", "2a", 0, 0, 0], ["K", "4g", 0, 0.3297, 0], ["Na", "2d", 0, 0.5, 0.5], ["Tl", "4h", 0, 0.1654, 0.5], ["Cl", "4i", 0.2717, 0, 0.7427], ["Cl", "8j", 0.2386, 0.3438, 0.7469]]}}, "values": {"formation_energy_eV_per_atom": -1.875, "energy_above_hull_meV_per_atom": 32, "cohesive_energy_eV_per_atom": 3.25, "band_gap_eV": 4.18, "gap_is_direct": false, "least_direct_gap_eV": 4.2, "density_g_per_cm3": 3.56, "volume_Å3_per_atom": 29.59, "magnetic_order": "none", "formation_energy_with_spin_orbit_eV_per_atom": -1.846, "band_gap_with_spin_orbit_eV": 3.98, "least_direct_gap_with_spin_orbit_eV": 4.0, "dimensions_of_bonding": 3, "is_polar": false, "nearest_neighbours_Å": {"Na–Cl": 2.93, "K–Cl": 3.04, "Tl–Cl": 3.14}, "neighbours": {"K1": "6 Cl (4 at 3.04 and 2 at 3.27 Å) [KCl₆ octahedron, angles 85 to 95°]", "K2": "6 Cl (2 at 3.05, 2 at 3.09 and 2 at 3.20 Å) [KCl₆ octahedron, angles 83 to 94°]", "Na": "6 Cl at 2.93 Å [NaCl₆ octahedron]", "Tl": "6 Cl (2 at 3.14, 2 at 3.16 and 2 at 3.17 Å) [TlCl₆ octahedron, angles 83 to 93°]", "Cl1": "1 Na at 2.93 Å, 3 K (2 at 3.09 and 1 at 3.27 Å) and 2 Tl at 3.14 Å", "Cl2": "1 Na at 2.93 Å, 3 K (1 at 3.04, 1 at 3.05 and 1 at 3.20 Å) and 2 Tl at 3.16 and 3.17 Å"}, "lowest_mixture_of_other_formulas": [{"formula": "KCl", "space_group": "Fm-3m", "share_of_atoms": 0.5, "formation_energy_eV_per_atom": -2.288, "structure_is_from": "the Materials Project"}, {"formula": "TlCl", "space_group": "Pm-3m", "share_of_atoms": 0.333, "formation_energy_eV_per_atom": -1.214, "structure_is_from": "the Materials Project"}, {"formula": "NaCl", "space_group": "Fm-3m", "share_of_atoms": 0.167, "formation_energy_eV_per_atom": -2.147, "structure_is_from": "the Materials Project"}], "energy_above_that_mixture_meV_per_atom": 32}, "notes_on_the_results": {"notes": ["Through its 6 Cl, Na shares edges with 6 Tl. Through its 6 Cl, Tl shares edges with 3 Na and 3 Tl. That count leaves out K.", "No moments survive from a start with parallel spins.", "The band gap is indirect, from the zone-boundary point k = (0.5, 0.5, 0) to the zone-boundary point k = (0, 0, 0.5). The least direct gap lies at the zone-boundary point k = (0, 0, 0.5). Here k is in the reciprocal axes of the conventional cell."], "on_the_method": {"known_error": "On compounds with a large volume per atom in our tests, it missed measured formation enthalpies by 0.06 eV per atom and volumes by 1.7% on average. Its competing phases and elements may have used any of our builds. Put on one zero, their energies agreed within 0.13 meV per atom in nine of ten, but about one magnetic run in fifty ended in another state."}}, "run_times": {"relaxation_and_ground_state": ["The learned potential PET-MAD, first guess at the structure, which DFT may not use (12 atoms): 12 s on 4 vCPUs (AMD EPYC).", "Our DFT code, r²SCAN+rVV10 single point, 2 runs (12 atoms, 3×3×3 k-mesh): 14 s (spin-polarised) and 16 s on 4 vCPUs (Intel Xeon).", "Our DFT code, r²SCAN+rVV10 relaxation, 2 runs (12 atoms): 9 s (5×5×5 k-mesh, 2 steps) and 10 s (3×3×3 k-mesh, 5 steps) on 16 vCPUs (Intel Xeon).", "Our DFT code, r²SCAN+rVV10 single point with band energies, 2 runs (12 atoms, 3×3×3 k-mesh): 6 s (bands at 52 k-points) and 14 s (bands at 76 k-points) on 16 vCPUs.", "Our DFT code, r²SCAN+rVV10 single point with band energies (12 atoms, 3×3×3 k-mesh, bands at 10 k-points): 18 s on 4 vCPUs (Intel Xeon).", "Our DFT code, r²SCAN+rVV10+SOC single point with band energies, 2 runs (12 atoms, 3×3×3 k-mesh): 11 s (bands at 8 k-points) and 15 s (with a search for the band edges over many further k-points) on 16 vCPUs (Intel Xeon).", "Together these used 21 vCPU-minutes."]}}